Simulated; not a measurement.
{"fragment": "SiCl2F2", "formula": "SiCl2F2", "face": "C54-TiSi₂(111)", "about": "Part of a network of reactions for the thermal atomic layer deposition of TiSi2 on itself. The slab was cut from the crystal at rev-vdW-DF2's lattice (a = 4.805, b = 8.267, c = 8.541 Å), and is 6.9 Å thick, with its lowest 42% of atoms held and Si outermost. In rev-vdW-DF2 it had the lowest surface energy of 26 endings of 9 low-index faces that aren't polar, each in its smallest cell, at chemical potentials midway between those of the film's equilibria with its two neighbouring solids. In rev-vdW-DF2's tests of this slab with Cl, CO and an adatom, a finer k-mesh than the energies' moved an energy of adsorption by up to 0.01 eV (1.1%), a wider cell (where the site was the same) by 0.006 eV (0.5%), and more held layers by 0.04 eV (3.5%), where the percentages are of those energies' mean size. The film is taken to be this form of the crystal, though it may grow in another, or be amorphous.", "method": "Plane-wave PAW DFT. rev-vdW-DF2 made the structures and vibrations, from starts that learned potentials proposed, and r²SCAN+rVV10, optB88-vdW and RPBE are single points on those structures. optB88-vdW is close kin to rev-vdW-DF2, so their agreement shows little, and RPBE has no dispersion, so it binds large fragments too weakly. A star marks what is adsorbed. Each fragment is alone in its cell on a clean face, where a film that grows is crowded and rough. Energies are electronic, with no zero-point energy unless they say so. The slab is Ti24Si48, with its lowest 30 atoms held, in a cell of 1.36 nm² by 25 Å, with a dipole correction. Its k-mesh is 2×2 shifted for structures and 3×3 for energies, which are extrapolated from a Gaussian smearing of 0.2 eV. Each energy had a search for lower electronic states. rev-vdW-DF2's also tested for a magnet, and the other methods have spin only where it found one. Free molecules and solids were relaxed in rev-vdW-DF2 too, in cells and meshes of their own, and each method has one cutoff for them and the slab. Atoms count as bonded within 1.22 times the sum of their covalent radii plus 0.1 Å, and hollows of different stacking aren't told apart. Wavenumbers are with the slab held still, so by the reduced mass the stretch of a bond to one of its atoms is too low, by up to about half where that atom is much the lighter.", "search": "The learned potential PET-MAD relaxed 112 starts, which were made by bringing the free molecule down onto the face, so a form that lies behind a barrier isn't among them. It then tried 96 changes to the lowest. Another learned potential relaxed 144 more starts. DFT relaxed 5 of the proposed structures.", "known_errors": ["Against 9 binding energies of H, O and small molecules on Ru, Rh and Ir, derived from measurements, the mean absolute error was 0.33 eV (29% of the mean size) in rev-vdW-DF2, 0.49 (43%) in r²SCAN+rVV10, 0.33 (29%) in optB88-vdW and 0.29 (25%) in RPBE. In rev-vdW-DF2, all of them were too strong. RPBE's error is mostly that of NH₃ and two alkanes, which it binds too weakly or not at all. In rev-vdW-DF2, 7 differences between them of over 0.2 eV (0.61 on average) were 25% off, and 100% had the right sign. So rev-vdW-DF2 missed our pass mark (0.2 eV and 25%, with differences under 50% off and 85% right in sign). Trends between faces are barely tested. No measured case had a halogen, a precursor or a large ligand, or was on Mo or a compound.", "A random 75 early fragments were searched again, about three times as hard and from another seed. In rev-vdW-DF2 that found a state over 0.1 eV lower (3% of a mean formation energy) in 6 of them, by at most 0.8 eV. The larger ones among them had had about 50 to 65 starts on PET-MAD, where later ones have 112."], "adsorption_energy_eV": {"reaction": "SiCl2F2(g) → SiCl2F2*", "rev-vdW-DF2": -0.31, "r²SCAN+rVV10": -0.33, "optB88-vdW": -0.41, "RPBE": 0.17, "range": "0.58 eV, 190% of their mean size (0.10 eV without RPBE)", "signs": "differ, but only by RPBE's"}, "formation_energy_eV": {"reaction": "2 HF(g) + SiH4(g) + 2 HCl(g) → SiCl2F2* + 4 H2(g)", "rev-vdW-DF2": -4.45, "r²SCAN+rVV10": -4.75, "optB88-vdW": -4.7, "RPBE": -3.52, "range": "1.23 eV, 28% of their mean size (0.30 eV without RPBE)", "signs": "agree"}, "desorption": {"about": "Whole, by detailed balance with an ideal gas, assuming that every collision sticks with no barrier, on 15 sites a nm². It may react sooner. The adsorbate's atoms vibrate harmonically on a rigid slab, with imaginary modes and those under 50 cm⁻¹ raised to that, which understates the entropy of what is loosely bound.", "°C": [200, 300, 400], "rev-vdW-DF2_zero_point_change_on_adsorbing_eV": 0.02, "free_energy_of_adsorption_at_10_Pa_eV": {"rev-vdW-DF2": [0.89, 1.12, 1.36], "r²SCAN+rVV10": [0.87, 1.11, 1.34], "optB88-vdW": [0.79, 1.03, 1.26]}, "log10_rate_constant_per_s": {"rev-vdW-DF2": [13.3, 13.7, 13.9], "r²SCAN+rVV10": [13.1, 13.5, 13.8], "optB88-vdW": [12.3, 12.8, 13.2], "range": [1.0, 0.9, 0.7]}, "unbound_at_this_structure_or_too_weakly_bound_for_a_rate_in": ["RPBE"]}, "in_rev-vdW-DF2": {"bonded": "no bond to the slab", "bonds_to_the_slab_Å": "none, and the nearest contact is 3.77 Å", "own_bonds_Å": {"F1–Si2": 1.58, "Si2–F3": 1.58, "Si2–Cl4": 2.02, "Si2–Cl5": 2.02}, "bader_charge_e": -0.05, "bader_charges_e": {"F1": -0.83, "Si2": 3.11, "F3": -0.85, "Cl4": -0.74, "Cl5": -0.74}, "work_function_eV": {"clean": 4.68, "with_it": 4.74}, "largest_move_of_a_slab_atom_Å": 0.01, "wavenumbers_cm-1": "6 15 22 27 35 38 163 195 257 293 304 490 621 867 942", "poses_and_their_eV_above_it_on_the_structures_mesh": [["no bond to the slab", 0.0], ["no bond to the slab", 0.06]], "structure_Å": "F1 0.00 0.00 5.14; Si2 0.16 -0.07 3.57; F3 -1.06 0.71 2.93; Cl4 1.88 0.86 3.04; Cl5 0.12 -2.00 2.98"}, "run_times": ["a search for a fragment's poses with the learned potential PET-MAD (77 atoms): 387 s on 16 vCPUs (AMD EPYC).", "relaxations with a learned potential, and not DFT (77 atoms): 19 s on one shared H100.", "rev-vdW-DF2 relaxation of a slab, 6 runs (72 to 77 atoms): 25 to 294 s each on 16 vCPUs (AMD EPYC).", "rev-vdW-DF2 single point on a slab, with a search for lower electronic states, 3 runs (72 to 77 atoms): 14 to 272 s each on 16 vCPUs (AMD EPYC).", "r²SCAN+rVV10 single point on a slab, with a search for lower electronic states, 2 runs (72 to 77 atoms): 85 to 144 s each on 16 vCPUs (AMD EPYC).", "optB88-vdW single point on a slab, with a search for lower electronic states, 2 runs (72 to 77 atoms): 27 to 63 s each on 16 vCPUs (AMD EPYC).", "RPBE single point on a slab, with a search for lower electronic states, 2 runs (72 to 77 atoms): 19 to 41 s each on 16 vCPUs (AMD EPYC).", "rev-vdW-DF2 force constants of an adsorbate by finite differences in the DFT code (77 atoms): 531 s on 16 vCPUs (AMD EPYC)."]}